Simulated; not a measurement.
{"reaction": "CoBr3 → CoBr2 + Br", "what": "Loss of Br from cobalt tribromide as a radical, in the gas", "about": "Each species is calculated as one uncharged molecule in vacuum, in its lowest form found, whatever its form in a real solid, liquid or vapour. Molecules are chosen to fill series, and some have never been made.", "series": ["Loss of Br from MBr3 as a radical, in the gas", "Loss of X from CoX3 as a radical, in the gas", "Loss of Br from CoBrₙ as a radical, in the gas"], "method": {"program": "The DFT code, in Gaussian basis sets, with all electrons and scalar relativity (X2C).", "structures": "Shapes, conformers and spins were searched with the learned potential OrbMol-v2. The lowest few of each spin were then relaxed in PBE0-D3(BJ), which also gave the harmonic vibrations. That used x2c-TZVPPall on C and H, and the energies' basis on other atoms.", "energies": "Single points on those structures, each with a search for lower electronic states, in x2c-TZVPPall (quadruple zeta from K on) with added diffuse functions, and with no counterpoise correction. Open shells are unrestricted, and so is a singlet where that lowers it. Each species has the spin that is lowest in ωB97M-V, which is the main method. ωB97M(2) is a double hybrid. Its second-order term can fail badly for a partly filled d shell, above all in the first row.", "CCSD(T)": "On restricted Hartree–Fock orbitals, in x2c-TZVPPall, plus MP2's change on going to x2c-QZVPPall with added diffuse functions. Hf to Hg instead have cc-pwCVTZ-PP and cc-pwCVQZ-PP, with core potentials. The valence is correlated, with any shells just under it, and the rest is frozen. It isn't extrapolated to a complete basis.", "thermal_terms": "An ideal gas at 1 bar, of rigid rotors with PBE0-D3(BJ)'s unscaled harmonic vibrations. The entropy of modes under about 100 cm⁻¹ is damped by Grimme's formula. Only one conformer counts, so entropies and free energies of floppy molecules are rough. All the methods share these terms, and the spin–orbit shift.", "charges_and_bond_orders": "Intrinsic charges and spin populations come from the DFT code's own form of intrinsic atomic orbitals, and bond orders are Wiberg–Mayer indices in similar orbitals.", "spin_orbit_coupling": "Only degenerate radicals' first-order lowering is counted, from their PBE0 orbitals, or for a free atom from the DFT code's built-in PBE atom."}, "check_against_measurements": "On 30 measured transition metals' bond enthalpies (nearly all to F, Cl or methyl, and none of them to Zr or Hf), ωB97M-V is off by a mean of 18 kJ/mol (4.8%), and passes the marks that were set beforehand. Its changes between like molecules are 23% off, and 47 of the 49 clear ones have the right sign. The other methods' mean errors are PBE0-D3(BJ) 3.7%, r²SCAN-D4 6.2%, ωB97M(2) 5.3%, CCSD(T) 3.8% on 25. CCSD(T)'s leaves out 1 case with a free Cu atom or opposed spins, withheld by a rule made after this check showed that such values can be far off.", "check_of_the_search": "Of 139 random reactions that were searched again, with 2.5 times the effort and other random starts, 0 of 263 species and 2 of 32 saddles came out over 4 kJ/mol lower. The largest fall in a barrier was 41 kJ/mol (13%). The reaction enthalpies moved by a mean of 0.1 kJ/mol (0.04%). That leaves out 1 whose repeat hadn't ended.", "doubts": ["Some of these results are doubtful; see the notes after them."], "products_less_reactants": {"enthalpy_at_298_K_kJ_per_mol": {"ωB97M-V": 95.1, "PBE0-D3(BJ)": 138.7, "r²SCAN-D4": 197.0, "ωB97M(2)": 148.6, "CCSD(T)": 139.4}, "agreement": "The 5 values agree on its sign. They span 102 kJ/mol, or 107% of ωB97M-V's.", "its_parts_kJ_per_mol": {"ωB97M-V electronic energy": 116.2, "spin–orbit shift": -21.6, "PBE0-D3(BJ) zero-point energy": -2.6, "heating to 298 K": 3.0}, "PBE0-D3(BJ)_entropy_at_298_K_J_per_mol_K": 113, "ωB97M-V_Gibbs_energy_at_1_bar_kJ_per_mol": {"298 K": 61, "500 K": 38, "700 K": 14}, "D3(BJ)_dispersion's_part_of_PBE0's_value_kJ_per_mol": 7.3}, "the_broken_bond_in_PBE0-D3(BJ)": {"ligand": "Br", "distances_Å": {"Co–Br": 2.223}, "bond_order": 0.83, "relaxed_force_constant_N_per_m": 213, "ligand's_intrinsic_charge_e": -0.41, "ligand's_Bader_charge_e": -0.39, "electronic_energy_to_part_the_unrelaxed_fragments_kJ_per_mol": 202, "their_relaxation_afterwards_kJ_per_mol": {"the rest": -43, "the ligand": 0}}, "ceilings_on_the_rate": {"method": "A rough ceiling, as no path was searched: the equilibrium constant, times the rate at which the two products would rejoin if every collision of hard spheres 5 Å across did so, and at most kT/h. A barrier to rejoining, a change of spin or the need to line up makes the real rate lower, perhaps by powers of ten. It's the forward rate alone, in the high-pressure limit, so a small molecule at a reactor's pressure can be far slower, and a surface far faster. The rates aren't checked against measurements, and an error of 10 kJ/mol changes one 8-fold at 300 °C. The methods share their entropies, whose error can be tenfold too, and isn't in the spread.", "200 °C": {"log10_of_the_rate_per_s": {"ωB97M-V": 5.2, "PBE0-D3(BJ)": 0.4, "r²SCAN-D4": -6.1, "ωB97M(2)": -0.7, "CCSD(T)": 0.3}, "spread_across_methods_in_powers_of_ten": 11.3, "in_ωB97M-V": {"set_by": "the products' parting", "ΔH_kJ_per_mol": 96, "log10_of_the_prefactor_of_exp(−ΔH/RT)_per_s": 15.8}}, "300 °C": {"log10_of_the_rate_per_s": {"ωB97M-V": 7.0, "PBE0-D3(BJ)": 3.0, "r²SCAN-D4": -2.3, "ωB97M(2)": 2.1, "CCSD(T)": 3.0}, "spread_across_methods_in_powers_of_ten": 9.3, "in_ωB97M-V": {"set_by": "the products' parting", "ΔH_kJ_per_mol": 97, "log10_of_the_prefactor_of_exp(−ΔH/RT)_per_s": 15.8}}, "400 °C": {"log10_of_the_rate_per_s": {"ωB97M-V": 8.3, "PBE0-D3(BJ)": 4.9, "r²SCAN-D4": 0.4, "ωB97M(2)": 4.2, "CCSD(T)": 4.9}, "spread_across_methods_in_powers_of_ten": 7.9, "in_ωB97M-V": {"set_by": "the products' parting", "ΔH_kJ_per_mol": 97, "log10_of_the_prefactor_of_exp(−ΔH/RT)_per_s": 15.9}}}, "species": [{"species": "CoBr3", "name": "cobalt tribromide", "formula": "Br3Co", "spin": "quintet", "⟨S²⟩_in_ωB97M-V": 6.019, "spins_tried": ["singlet", "triplet", "quintet"], "electronic_energies_of_other_low_spins_over_this_one_kJ_per_mol": {"broken-symmetry triplet (a mixture of spins, with ⟨S²⟩ = 2.89 in ωB97M-V)": {"ωB97M-V": 25.2, "PBE0-D3(BJ)": 47.6, "r²SCAN-D4": 90.9, "ωB97M(2)": 75.6}}, "starts_relaxed": {"by the learned potential": 42, "by DFT, until clearly higher": 15}, "in_PBE0-D3(BJ)": {"bonds_to_the_centre": [{"ligand": "Br", "count": 3, "distances_Å": {"Co–Br": 2.223}, "bond_order": 0.83, "relaxed_force_constant_N_per_m": 213, "ligand's_intrinsic_charge_e": -0.41}], "angles_degrees": {"Br–Co–Br": [120]}, "centre's_charge_e": {"intrinsic": 1.24, "Bader": 1.17}, "centre's_intrinsic_spin_population": 2.82, "dipole_moment_D": 0.0, "highest_filled_level_eV": -8.37, "orbital_gap_eV": 3.42, "zero_point_energy_kJ_per_mol": 7.1, "entropy_at_298_K_J_per_mol_K": 369, "strongest_harmonic_infrared_bands_[cm⁻¹,km/mol]": [[362, 133]], "atoms_Å": "Co 0.000 0.000 0.000; Br -0.526 1.119 -1.848; Br -1.487 -0.204 1.640; Br 2.012 -0.921 0.210"}}, {"species": "CoBr2", "name": "cobalt dibromide", "formula": "Br2Co", "spin": "quartet", "⟨S²⟩_in_ωB97M-V": 3.762, "spins_tried": ["doublet", "quartet"], "starts_relaxed": {"by the learned potential": 14, "by DFT, until clearly higher": 7}, "in_PBE0-D3(BJ)": {"bonds_to_the_centre": [{"ligand": "Br", "count": 2, "distances_Å": {"Co–Br": 2.216}, "bond_order": 0.74, "relaxed_force_constant_N_per_m": 219, "ligand's_intrinsic_charge_e": -0.54}], "angles_degrees": {"Br–Co–Br": [180]}, "centre's_charge_e": {"intrinsic": 1.08, "Bader": 1.02}, "centre's_intrinsic_spin_population": 2.71, "dipole_moment_D": 0.0, "highest_filled_level_eV": -8.58, "orbital_gap_eV": 4.79, "zero_point_energy_kJ_per_mol": 4.5, "entropy_at_298_K_J_per_mol_K": 307, "strongest_harmonic_infrared_bands_[cm⁻¹,km/mol]": [[411, 101]], "atoms_Å": "Co 0.000 0.000 0.000; Br -1.099 -1.861 -0.490; Br 1.099 1.861 0.490"}}, {"species": "Br", "name": "bromine atom", "formula": "Br", "smiles": "[Br]", "spin": "doublet", "⟨S²⟩_in_ωB97M-V": 0.752}], "notes_on_the_results": {"doubts": ["ωB97M-V's reaction energy is 44 kJ/mol below CCSD(T)'s 161 (both electronic), so the main value is unsure.", "CCSD(T) is unsure for CoBr3, whose T1 diagnostic is 0.051."]}, "run_times": ["search over shapes, conformers and spins, with the learned potential OrbMol-v2, 2 runs (3 to 4 atoms): 14 to 22 s each on 4 vCPUs (AMD EPYC).", "PBE0-D3(BJ) relaxations and vibrations, in the DFT code, 3 runs (1 to 4 atoms): 7 to 8,659 s each on 4 vCPUs (AMD EPYC, Intel Xeon).", "single points in four functionals, with PBE0's charges and bond orders, in the DFT code, 4 runs (1 to 4 atoms): 12 to 548 s each on 4 vCPUs (AMD EPYC, Intel Xeon).", "CCSD(T) in a triple-zeta basis, and MP2 in a quadruple-zeta one, in the DFT code (4 atoms): 998 s on 16 vCPUs (AMD EPYC).", "CCSD(T) in a triple-zeta basis, and MP2 in a quadruple-zeta one, in the DFT code (3 atoms): 143 s on 8 vCPUs (AMD EPYC).", "CCSD(T) in a triple-zeta basis, and MP2 in a quadruple-zeta one, in the DFT code (1 atoms): 4 s on 4 vCPUs (AMD EPYC).", "PBE0-D3(BJ) single points of the two unrelaxed fragments, in the DFT code (3 atoms): 29 s on 4 vCPUs (AMD EPYC)."]}